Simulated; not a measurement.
{"formula": "LaAlO3", "space_group": "R-3c", "property": "barrier to an ion's migration", "of": {"ion": "La", "charge": 3, "mechanism": "interstitial", "path": "the easiest that leads in all three directions"}, "method": {"name": "r²SCAN in a supercell, on paths from nudged elastic bands in the learned potential PET-MAD", "program": "The DFT code, with UPET 0.3.1 and ASE 3.30 for the paths", "known_error": "For insulators' own interstitials we have compared only four barriers with measurements, and plain r²SCAN was 0.2 to 0.4 eV too low for F in three fluorites, and 0.06 for Ag in AgBr; the highest of those barriers is about 1.0 eV."}, "notes": ["The barrier is the least energy, above the lowest form of one isolated interstitial, at which the hops that were found join into one network in three directions. The energy to make the interstitial, its binding to other defects, and zero-point motion are left out.", "The potential's own values, the hops' lengths and the size corrections come from structures that the learned potential PET-MAD relaxed and DFT didn't. The potential was trained on r²SCAN, and has no notion of charge.", "Each energy has its own size correction, for the strain between the defect and its periodic copies, which the potential finds in a cell of 320 atoms.", "Fixed settings of the search for hops, unless a run says otherwise: BFGS relaxes the defect's forms to 0.015 eV/Å or for 150 steps, whichever comes first. A band starts with 5 to 9 images between its ends, and has springs of 1 eV/Å² and the improved tangent. FIRE moves it to 0.3 eV/Å or for 25 steps, and then, with its top image climbing and looser limits for the others, to 0.04 eV/Å or for 80 steps. A band that passes a resting place is split there. A top image that hasn't settled is then moved on its own, by BFGS. A hop is given up if its ends relax to other places, if over 0.12 eV/Å is left on its top image, or if an atom jumps over 2.2 Å between images. In a larger cell BFGS relaxes each form and saddle to 0.01 eV/Å or for 110 steps, with a saddle kept from moving along its band. Any band still running 120 minutes into the search is stopped, and so is any relaxation at 180 minutes.", "Fixed settings of DFT's correction of a hop: it takes up to 10 quasi-Newton steps, which start from the potential's force constants and move no atom over 0.2 Å. They end once the next is predicted to change the energy by under 0.02 eV, or 0.06 after the last that is allowed, and that change is added. A saddle whose first forces reach 0.15 eV/Å (rms) is also tested by a step off it.", "The remaining notes are on the crystal's structure and ground state.", "The gap in r²SCAN is typically 20 to 30% too narrow, by our tests."], "caution": "Some of these results are doubtful; see the notes after them.", "structure": {"cell": {"a": 5.368, "c": 13.11}, "sites": [["La", "6a", 0, 0, 0.25], ["Al", "6b", 0, 0, 0], ["O", "18e", 0.4704, 0, 0.25]], "relaxed_in": "r²SCAN", "starting_structure": "a measured one from the Crystallography Open Database"}, "values": {"barrier_in_all_three_directions_eV": 1.94, "hops_calculated_in_DFT": [{"between": "two like forms of the interstitial", "only_turns_in_place": true, "atoms_move_by_Å": [1.76, 1.75], "saddle_above_the_lowest_form_eV": 1.94}], "neighbours_of_the_ion_that_moves_farthest": {"at_the_limiting_saddle": "3 O at 2.02 to 2.30 Å, 4 more O at 2.46 to 2.62 Å and 2 Al at 2.72 to 2.76 Å", "nearest_other_atom_there": "La at 2.57 Å", "nearest_O_there_had_they_not_moved": "1.61 to 2.21 Å"}, "size_correction_in_the_barrier_eV": 0.04, "by_the_learned_potential_alone": {"barrier_in_all_three_directions_eV": 1.59, "energies_along_the_limiting_hop_without_size_correction_eV": [0.0, 0.87, 1.55, 1.31, 0.89, 0.51, 0.02], "limiting_hop_bows_by_Å": 0.3}}, "ground_state": {"method": "r²SCAN", "program": "dft", "energy_above_hull_meV_per_atom": 0, "magnetic_order": "none"}, "notes_on_the_results": {"notes": ["The supercell has 80 atoms and repeats every 10.7 Å, with the crystal's lattice held. The interstitial is made by adding La³⁺, against a uniform background charge, so no polaron goes with it. A real interstitial may take a lower charge than that.", "As the potential relaxes it, without DFT, the interstitial is a pair of La atoms 2.49 Å apart, in place of one on a site of La.", "The path also needs 1 other kind of hop, with a lower saddle, which this calculation left to the potential.", "On the potential's interstitial and saddle, r²SCAN found forces of 0.67 eV/Å (rms). Relaxing them in r²SCAN moved atoms by up to 0.15 Å. That took 2 steps for the interstitial and 2 steps for the saddle.", "No barrier is given for the easiest path, since DFT didn't settle the saddle in 10 steps from the learned potential's structure.", "In the supercell the potential has 0.83 eV for the saddle that limits its own easiest path, and on the same structures, with no atom moved, a second potential, PET-OMat, has 0.67 eV.", "The search follows a limited number of forms and hops, and can miss a lower path. Of 4 candidate hops, 2 were followed to a saddle."]}, "run_times": {"this_property": ["The learned potential PET-MAD, relaxations and nudged elastic bands for an interstitial's hops (81 atoms, at least 2 paths, minima and saddles relaxed again with 321 atoms): 8.7 min on 16 vCPUs (AMD EPYC).", "The learned potential PET-MAD, finite-difference Hessian to precondition DFT's steps, 2 runs (81 atoms): 68 to 71 s each on 4 vCPUs.", "r²SCAN single point, 7 runs (81 atoms, 1 k-point, charged cell): 32 to 39 s each on 4 vCPUs (Intel Xeon), summing to 4.1 min.", "Together these used 2.7 vCPU-hours."]}}